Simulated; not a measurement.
{"formula": "Na3NbO4", "space_group": "P2/c", "property": "relaxed structure and formation energy", "method": {"name": "r²SCAN", "program": "dft", "known_error": "On oxides and halides in our tests, it missed measured formation enthalpies by 0.07 eV per atom and volumes by 1% on average. Its competing phases and elements may have used any of our builds. Put on one zero, their energies agreed within 0.13 meV per atom in nine of ten, but about one magnetic run in fifty ended in another state."}, "notes": ["A learned potential took the relaxation's first steps, and DFT finished it. No distortion of lower symmetry was looked for, except any that an order of spins or orbitals brings, so the crystal may be unstable against one.", "The hull is built from a list of measured and predicted phases of these elements, in the same method. Most of those were relaxed by a learned potential and then loosely by DFT, which in a few left the potential's cell as it was.", "In our tests the cohesive energies of 22 transition metals missed by 0.4 eV per atom on average, and a compound carries its elements' errors in proportion.", "A label such as Na1 counts that element's sites, in the structure's order.", "The formation energy is relative to bcc Na, bcc Nb and O₂ molecules.", "In a wide-gap oxide of Ti, V, Nb, Ta, Mo or W, the gap in r²SCAN is typically 0 to 15% below the measured edge of absorption, by our tests."], "structure": {"cell": {"a": 5.739, "b": 6.539, "c": 5.437, "beta": 109.39}, "sites": [["Na", "2e", 0, 0.1179, 0.25], ["Na", "2e", 0, 0.6218, 0.25], ["Na", "2f", 0.5, 0.8769, 0.25], ["Nb", "2f", 0.5, 0.357, 0.25], ["O", "4g", 0.2763, 0.164, 0.0405], ["O", "4g", 0.3008, 0.3989, 0.4891]], "relaxed_in": "r²SCAN", "before_relaxation": {"source": "a calculated one from the Open Quantum Materials Database", "space_group": "P2/c", "cell": {"a": 5.737, "b": 6.569, "c": 5.446, "beta": 109.54}, "sites": [["Na", "2e", 0, 0.1132, 0.25], ["Na", "2e", 0, 0.621, 0.25], ["Na", "2f", 0.5, 0.877, 0.25], ["Nb", "2f", 0.5, 0.3548, 0.25], ["O", "4g", 0.2726, 0.1607, 0.0369], ["O", "4g", 0.2982, 0.3973, 0.49]]}}, "values": {"formation_energy_eV_per_atom": -2.43, "energy_above_hull_meV_per_atom": 8, "cohesive_energy_eV_per_atom": 5.06, "band_gap_eV": 4.44, "gap_is_direct": false, "least_direct_gap_eV": 4.51, "density_g_per_cm3": 3.9, "volume_Å3_per_atom": 12.03, "magnetic_order": "none", "dimensions_of_bonding": 3, "is_polar": false, "nearest_neighbours_Å": {"Nb–O": 1.89, "Na–O": 2.26}, "neighbours": {"Na1": "6 O (2 at 2.26, 2 at 2.56 and 2 at 2.60 Å, the nearest two 165° apart) [NaO₆ octahedron, uneven bonds, angles 72 to 100°]", "Na2": "6 O (4 at 2.30 and 2 at 2.58 Å) [NaO₆ octahedron, uneven bonds, angles 76 to 105°]", "Na3": "6 O (4 at 2.34 and 2 at 2.36 Å) [NaO₆ octahedron, angles 74 to 104°]", "Nb": "6 O (2 at 1.89, 2 at 2.02 and 2 at 2.19 Å) [NbO₆ octahedron, uneven bonds, angles 77 to 97°]", "O1": "1 Nb at 1.89 Å and 5 Na at 2.26 to 2.60 Å", "O2": "2 Nb at 2.02 and 2.19 Å and 4 Na at 2.30 to 2.58 Å"}, "shortest_distances_of_other_pairs_Å": {"Na–Nb": 3.12, "Na–Na": 3.13, "Nb–Nb": 3.3}, "lowest_mixture_of_other_formulas": [{"formula": "Na5NbO5", "space_group": "C2/c", "share_of_atoms": 0.688, "formation_energy_eV_per_atom": -2.146, "structure_is_from": "the Materials Project"}, {"formula": "NaNbO3", "space_group": "R3c", "share_of_atoms": 0.312, "formation_energy_eV_per_atom": -2.741, "structure_is_from": "the Materials Project"}], "energy_above_that_mixture_meV_per_atom": -98}, "measured": ["Measured on Na3NbO4 (form A, monoclinic, C2/m): density 3.84 g/cm³ (X-ray density, Z = 8, X-ray powder diffraction).", "Measured on Na3NbO4 (cubic): density 3.83 g/cm³.", "Measured on Na3NbO4 (C2/m): volume 12.25 Å³/atom (300 K, diffraction).", "Measured on Na3NbO4 (C2/m): volume 12.16 Å³/atom (20 K, diffraction)."], "notes_on_the_results": {"notes": ["Through its 6 O, Na1 shares edges with 10 Na and 2 Nb, and corners with 2 Na (Na–O–Na 162°) and 4 Nb. Through its 6 O, Na2 shares edges with 8 Na and 4 Nb, and corners with 4 Na (Na–O–Na 162 to 164°) and 2 Nb. Through its 6 O, Na3 shares edges with 8 Na and 4 Nb, and corners with 6 Na (Na–O–Na 162 to 164°). Through its 6 O, Nb shares edges with 10 Na and 2 Nb, and corners with 6 Na.", "The crystal lies 8 meV per atom above another structure of this formula, a measured one (COD 1572650) in space group C2/m. That structure has a formation energy of −2.438 eV per atom and 12.1 Å³ per atom, and is listed with 32 atoms in its primitive cell. On its own mesh of k-points, that structure's gap is 4.5 eV in r²SCAN.", "No moments survive from a start with parallel spins.", "The band gap is indirect, from a point near k = (0.15, 0.03, −0.32) to a point near k = (0.36, 0.5, −0.36). The least direct gap lies at a point near k = (0.29, 0.47, −0.37). Here k is in the reciprocal axes of the conventional cell."]}, "run_times": {"relaxation_and_ground_state": ["The learned potential PET-MAD, first guess at the structure, which DFT may not use (16 atoms): 20 s on 4 vCPUs (AMD EPYC).", "r²SCAN single point (16 atoms, 48 k-points, spin-polarised): 18 s on 4 vCPUs (Intel Xeon).", "r²SCAN single point (16 atoms, 192 k-points): 9 s on 16 vCPUs (Intel Xeon).", "r²SCAN relaxation (16 atoms, 48 k-points, 6 steps): 9 s on 16 vCPUs (Intel Xeon).", "r²SCAN single point with band energies (16 atoms, 48 k-points, bands at 125 k-points): 11 s on 16 vCPUs (Intel Xeon).", "r²SCAN single point with band energies, 2 runs (16 atoms, 48 k-points): 18 s (bands at 15 k-points) and 22 s (bands at 44 k-points) on 4 vCPUs (Intel Xeon).", "Together these used 13 vCPU-minutes."]}}